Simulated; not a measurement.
{"formula": "C16H14F3N3O3", "space_group": "P-1", "property": "orbital make-up of the electronic states", "method": {"name": "r²SCAN+rVV10, with Löwdin's projections of the states", "program": "our DFT code", "known_error": "In our tests on 61 crystals, our DFT code and VASP agreed within 0.05 eV on a centre and 1 point on a share nine times in ten, but another choice of orbitals often changes a share by 10 to 60% of itself, and typically moves a centre by 0.1 eV, or by 0.3 for an early metal's d and 0.7 for a metal's p."}, "notes": ["Our DFT code projects the states on free atoms' orbitals, made orthogonal by Löwdin's method, and our own script averages over energy, so counts and shares are approximate.", "A shell's centre is the mean energy of the middle 80% of its filled states, over all its element's atoms, and its marks are the means around their 10% and 90% points. Its count includes its share of the bonds, so a formally empty shell has one too.", "Energies are from the valence-band top, and states are counted down to −12 eV. A shell may have gaps between its marks, so its centre is a mean and needn't be a level. Weight in a distant band can pull a mark far out, and the centre too.", "The shares of the highest filled and the lowest empty state are means over any states that are degenerate with them. Those within 0.3 eV can differ, since a flatter band nearby can outweigh that state.", "The rest of the states lies in shells that aren't named, such as most elements' outer s, or in no orbital, as between the atoms.", "The remaining notes are on the crystal's structure and ground state.", "In a crystal of molecules, the gap in r²SCAN+rVV10 was typically 35 to 45% narrower than by G₀W₀ in our tests."], "caution": "Some of these results are doubtful; see the notes after them.", "structure": {"cell": {"a": 7.174, "b": 8.481, "c": 11.261, "alpha": 90.77, "beta": 103.76, "gamma": 93.97}, "sites": [["C", "2i", 0.0077, 0.4329, 0.2397], ["C", "2i", 0.0239, 0.3188, 0.8784], ["C", "2i", 0.0247, 0.7312, 0.7644], ["C", "2i", 0.106, 0.1636, 0.32], ["C", "2i", 0.1493, 0.6767, 0.38], ["C", "2i", 0.1851, 0.8047, 0.851], ["C", "2i", 0.2012, 0.2533, 0.4369], ["C", "2i", 0.209, 0.4165, 0.438], ["C", "2i", 0.2348, 0.5533, 0.9511], ["C", "2i", 0.263, 0.1149, 0.2557], ["C", "2i", 0.2784, 0.1801, 0.5457], ["C", "2i", 0.2698, 0.6802, 0.5131], ["C", "2i", 0.2883, 0.5094, 0.5428], ["C", "2i", 0.3624, 0.271, 0.6509], ["C", "2i", 0.3682, 0.4364, 0.6505], ["C", "2i", 0.4563, 0.7847, 0.0247], ["H", "2i", 0.0056, 0.7142, 0.3745], ["H", "2i", 0.0786, 0.2323, 0.8256], ["H", "2i", 0.081, 0.2988, 0.9749], ["H", "2i", 0.0968, 0.9997, 0.726], ["H", "2i", 0.1323, 0.6926, 0.1434], ["H", "2i", 0.2195, 0.7519, 0.3241], ["H", "2i", 0.1994, 0.7426, 0.5738], ["H", "2i", 0.2698, 0.0524, 0.5475], ["H", "2i", 0.4109, 0.7419, 0.5206], ["H", "2i", 0.4082, 0.8711, 0.0811], ["H", "2i", 0.4234, 0.2117, 0.7341], ["H", "2i", 0.4349, 0.5054, 0.7335], ["H", "2i", 0.4469, 0.1538, 0.023], ["H", "2i", 0.4713, 0.3067, 0.9203], ["O", "2i", 0.0113, 0.0228, 0.3469], ["O", "2i", 0.2389, 0.9481, 0.8545], ["O", "2i", 0.3061, 0.4811, 0.0418], ["N", "2i", 0.0895, 0.4814, 0.8562], ["N", "2i", 0.1339, 0.5074, 0.3371], ["N", "2i", 0.2921, 0.7082, 0.9357], ["F", "2i", 0.1849, 0.0373, 0.1481], ["F", "2i", 0.372, 0.2406, 0.2324], ["F", "2i", 0.3829, 0.018, 0.3246]], "relaxed_in": "r²SCAN+rVV10", "starting_structure": "a measured one from the Crystallography Open Database"}, "values": {"filled_shells": {"C 2p": {"electrons_per_atom": 2.5, "centre_eV": -5.72, "lower_mark_eV": -9.8, "upper_mark_eV": -2.0}, "H 1s": {"electrons_per_atom": 0.6, "centre_eV": -5.82, "lower_mark_eV": -9.7, "upper_mark_eV": -3.2}, "O 2p": {"electrons_per_atom": 4.7, "centre_eV": -3.82, "lower_mark_eV": -7.7, "upper_mark_eV": -1.4}, "N 2p": {"electrons_per_atom": 3.1, "centre_eV": -5.77, "lower_mark_eV": -10.4, "upper_mark_eV": -1.2}, "F 2p": {"electrons_per_atom": 5.0, "centre_eV": -6.6, "lower_mark_eV": -10.0, "upper_mark_eV": -4.9}}, "shares_within_0.3_eV_of_the_valence_band_top_percent": {"C 2p": 60, "N 2p": 24, "O 2p": 7, "H 1s": 6, "F 2p": 1, "the rest": 3}, "shares_within_0.3_eV_of_the_conduction_band_bottom_percent": {"C 2p": 73, "N 2p": 12, "O 2p": 7, "H 1s": 3, "the rest": 5}, "shares_of_the_highest_filled_state_percent": {"C 2p": 62, "N 2p": 23, "O 2p": 6, "H 1s": 6, "F 2p": 1, "the rest": 2}, "shares_of_the_lowest_empty_state_percent": {"C 2p": 75, "N 2p": 11, "O 2p": 6, "H 1s": 2, "the rest": 5}}, "ground_state": {"method": "r²SCAN+rVV10", "program": "our DFT code", "energy_above_hull_meV_per_atom": 257, "magnetic_order": "none"}, "notes_on_the_results": {"notes": ["What a shell has below the lowest energy that is counted, as in the 2s bands of N, O and F, is left out, so its count can be short. That limit may run through a band here, so the marks and centres of N 2p and F 2p may depend on it.", "The remaining notes are on the crystal's structure and ground state.", "Its volume ends 6% smaller than in the measured structure from which it began. The calculation leaves out thermal and zero-point expansion."]}, "run_times": {"this_property": ["Our DFT code, r²SCAN+rVV10 single point with density of states (78 atoms, 36 k-points, 280-point k-mesh for the density of states): 7.5 min on 16 vCPUs (Intel Xeon)."]}}